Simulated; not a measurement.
{"formula": "MnICl", "space_group": "P2_1/m", "property": "band gap", "method": {"name": "HSE06, without phonons or spin–orbit coupling, but for the values that name the coupling", "program": "dft", "known_error": "We have no test on such magnets, and in our tests on 44 magnetic insulators of 3d metals HSE06 missed the measured gap by 0.7 eV on average."}, "notes": ["Whether the gap is direct is judged in the zone of the magnetic cell, which is twice as large as the crystal's primitive cell and folds its bands.", "Excitations within a partly filled d shell can absorb light far below this gap.", "That is with the moments along c, and is only an estimate, since a magnet's band edges may be other states in the two methods.", "The remaining notes are on the crystal's structure and ground state.", "r²SCAN+U+rVV10 can choose the wrong magnetic order, or give one to a crystal that really has none."], "values": {"band_gap_eV": 3.64, "gap_type": "direct", "least_direct_gap_eV": 3.64, "band_gap_with_spin_orbit_eV": 3.54, "sizes_of_the_largest_moments_within_atomic_spheres_μB": {"Mn": 4.49}}, "structure": {"cell": {"a": 6.697, "b": 3.953, "c": 6.737, "beta": 96.02}, "sites": [["Mn", "2e", 0.241, 0.25, 0.0027], ["I", "2e", 0.6108, 0.25, 0.2608], ["Cl", "2e", 0.8953, 0.25, 0.8042]], "relaxed_in": "r²SCAN+U+rVV10 (U = 1.7 eV on Mn)", "starting_structure": "a calculated one from the Open Quantum Materials Database"}, "ground_state": {"method": "r²SCAN+U+rVV10", "program": "dft", "energy_above_hull_meV_per_atom": 22, "band_gap_eV": 3.09, "band_gap_with_spin_orbit_eV": 2.99, "magnetic_order": "antiferromagnetic"}, "notes_on_the_results": {"notes": ["The gap with spin–orbit coupling is HSE06's, less the 0.10 eV that the coupling takes from the gap in r²SCAN+U+rVV10 on this structure."]}, "run_times": {"this_property": ["HSE06 single point with band energies (12 atoms, 18 k-points, bands at 6 k-points, spin-polarised): 34 s on 16 vCPUs (Intel Xeon)."]}}